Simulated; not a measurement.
{"formula": "Li2CeN2", "space_group": "P-3m1", "property": "Bader charges", "method": {"name": "r²SCAN, with Bader's analysis of the density", "program": "our DFT code", "known_error": "In our tests on over 100 crystals, our DFT code's and VASP's mean charges of an element differed by 0.01 e in the median, and by about 0.3 e at most, in perchlorates, where our DFT code's match a calculation with all the electrons."}, "notes": ["A Bader charge is not an oxidation state: in a salt it's usually smaller, and in an alloy it also counts how the atoms share the space.", "Our own script averages the atoms' charges, and gives any maximum of the density on a bond between two like atoms of a non-metal or metalloid to those atoms.", "The remaining notes are on the crystal's structure and ground state.", "The gap in r²SCAN is typically 20 to 30% too narrow, by our tests."], "values": {"mean_charges_e": {"Li": 0.86, "Ce": 1.96, "N": -1.84}, "mean_basin_volumes_Å3": {"Li": 3.3, "Ce": 16.6, "N": 18.5}}, "structure": {"cell": {"a": 3.575, "c": 5.44}, "sites": [["Li", "2d", "1/3", "2/3", 0.396], ["Ce", "1a", 0, 0, 0], ["N", "2d", "1/3", "2/3", 0.7726]], "relaxed_in": "r²SCAN", "starting_structure": "a calculated one from the Materials Project"}, "ground_state": {"method": "r²SCAN", "program": "our DFT code", "energy_above_hull_meV_per_atom": 0, "magnetic_order": "none"}, "run_times": {"this_property": ["Our DFT code, r²SCAN single point with Bader charges (5 atoms, 756 k-points): 9 s on 4 vCPUs (AMD EPYC)."]}}